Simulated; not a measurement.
{"formula": "Zr2CoGa8", "space_group": "P4/mmm", "property": "relaxed structure and formation energy", "method": {"name": "r²SCAN", "program": "dft", "known_error": "On alloys and other crystals with few anions or none in our tests, it missed measured formation enthalpies by 0.05 eV per atom and volumes by 1.5% on average. Its competing phases and elements may have used any of our builds. Put on one zero, their energies agreed within 0.13 meV per atom in nine of ten, but about one magnetic run in fifty ended in another state."}, "notes": ["A learned potential took the relaxation's first steps, and DFT finished it. No distortion of lower symmetry was looked for, except any that an order of spins or orbitals brings, so the crystal may be unstable against one.", "The hull is built from a list of measured and predicted phases of these elements, in the same method. Most of those were relaxed by a learned potential and then loosely by DFT, which in a few left the potential's cell as it was.", "In our tests the cohesive energies of 22 transition metals missed by 0.4 eV per atom on average, and a compound carries its elements' errors in proportion.", "The states at the Fermi level are averaged over about 0.1 eV.", "A label such as Ga1 counts that element's sites, in the structure's order.", "The formation energy is relative to ω-Zr (lower in r²SCAN than its usual form), ferromagnetic fcc Co (lower in r²SCAN than its usual form) and α-Ga.", "Our list of phases has no other structure of this formula, so none was compared.", "r²SCAN puts the magnetic metals Cr, Fe and Co too low in energy beside many of their compounds, so one that has been made can seem unstable, most of all where that element is among its competing phases. In our tests, the formation energies of CoSb, Co₂P, Zr₂Co, HfCo₂, FeGe, FeSi and Cr₃Si lay about 0.1 to 0.2 eV per atom above measured ones, but those of Pt's alloys with Cr or Fe (CrPt₃, FePt, FePt₃ and Fe₃Pt) lay about as far below."], "structure": {"cell": {"a": 4.098, "c": 10.668}, "sites": [["Zr", "2g", 0, 0, 0.3107], ["Co", "1a", 0, 0, 0], ["Ga", "2e", 0, 0.5, 0.5], ["Ga", "2h", 0.5, 0.5, 0.3068], ["Ga", "4i", 0, 0.5, 0.12]], "relaxed_in": "r²SCAN", "before_relaxation": {"source": "a calculated one from the Alexandria database", "space_group": "P4/mmm", "cell": {"a": 4.143, "c": 10.736}, "sites": [["Zr", "2g", 0, 0, 0.31], ["Co", "1a", 0, 0, 0], ["Ga", "2e", 0, 0.5, 0.5], ["Ga", "2h", 0.5, 0.5, 0.3076], ["Ga", "4i", 0, 0.5, 0.1216]]}}, "values": {"formation_energy_eV_per_atom": -0.443, "energy_above_hull_meV_per_atom": 9, "cohesive_energy_eV_per_atom": 3.97, "band_gap_eV": 0.0, "states_at_fermi_level_per_eV_per_atom": 0.36, "unenhanced_sommerfeld_coefficient_mJ_per_K2_per_mol_of_atoms": 0.84, "density_g_per_cm3": 7.41, "volume_Å3_per_atom": 16.28, "magnetic_order": "none", "dimensions_of_bonding": 3, "is_polar": false, "nearest_neighbours_Å": {"Co–Ga": 2.42, "Ga–Ga": 2.56, "Zr–Ga": 2.88}, "neighbours": {"Zr": "12 Ga (4 at 2.88, 4 at 2.89 and 4 at 2.90 Å)", "Co": "8 Ga at 2.42 Å [cube]", "Ga1": "4 Zr at 2.88 Å and 8 Ga (4 at 2.90 and 4 at 2.91 Å) [cuboctahedron]", "Ga2": "8 Ga (4 at 2.86 and 4 at 2.91 Å) and 4 Zr at 2.90 Å [cuboctahedron]", "Ga3": "2 Co at 2.42 Å, 7 Ga (1 at 2.56, 2 at 2.86 and 4 at 2.90 Å) and 2 Zr at 2.89 Å"}, "shortest_distances_of_other_pairs_Å": {"Zr–Co": 3.31}, "lowest_mixture_of_other_formulas": [{"formula": "ZrCoGa5", "space_group": "P4/mmm", "share_of_atoms": 0.636, "formation_energy_eV_per_atom": -0.412, "structure_is_from": "the Materials Project"}, {"formula": "ZrGa3", "space_group": "I4/mmm", "share_of_atoms": 0.364, "formation_energy_eV_per_atom": -0.521, "structure_is_from": "the Materials Project"}], "energy_above_that_mixture_meV_per_atom": 9}, "notes_on_the_results": {"notes": ["The relaxed crystal is itself among the listed phases, one from Alexandria.", "No lower state came from starting with parallel or opposed spins."]}, "run_times": {"relaxation_and_ground_state": ["The learned potential PET-OMat, first guess at the structure, which DFT may not use (11 atoms): 9 s on 4 vCPUs (AMD EPYC).", "r²SCAN single point, 7 runs (11 atoms): from 6 s (200 k-points, light settings) to 18 s (196 k-points, spin-polarised, light settings) on 4 vCPUs, summing to 71 s.", "r²SCAN single point, 3 runs (22 atoms, spin-polarised, light settings): from 10 s (100 k-points) to 21 s (98 k-points) on 16 vCPUs, summing to 51 s.", "r²SCAN relaxation (11 atoms, 200 k-points, 5 steps): 13 s on 16 vCPUs (Intel Xeon).", "r²SCAN single point with band energies (11 atoms, 256 k-points, bands at 126 k-points): 24 s on 4 vCPUs (Intel Xeon 6975P-C).", "Together these used 24 vCPU-minutes."]}}